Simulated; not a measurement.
{"title": "O in place of As, by its depth in GaAs(110)", "sort": "surface segregation", "process": "epitaxy on GaAs from the vapour, or its doping, pretreatment or contamination", "equation": "O (deep) + As (shallow) → O (shallow) + As (deep)", "surface": "GaAs(110): unreconstructed, and the face of cleavage rather than the usual one of growth. It is clean.", "series": [{"series": "surface segregation, as the dopant changes (its sublattice: anion sites; crystal: GaAs; face: (110); cover: none)", "what_changes": "the dopant", "here": "O"}, {"series": "surface segregation, as the face changes (dopant: O; its sublattice: anion sites; crystal: GaAs; cover: none)", "what_changes": "the face", "here": "(110)"}, {"series": "surface segregation, as the crystal changes (dopant: O; its sublattice: anion sites; face: (110); cover: none)", "what_changes": "the crystal", "here": "GaAs"}], "method": {"slab": "The slab has 9 atomic layers, and was built at the bulk's r²SCAN+rVV10 lattice constants. Its lowest layer is held, as is the underside's ending of H. The top's reconstruction and cover were chosen, and weren't tested against others. The dopant was relaxed from the lattice's sites, and from those with four neighbours in the lattice also with one bond stretched. No other form, such as an interstitial, was searched for. For this record DFT relaxed all but the 24 held atoms of the slab's 120 (Ga₅₄As₅₃H₁₂O), in a periodic cell of 11.98 by 11.30 Å at 90° (1.35 nm²) that is 30 Å high.", "dft": "Plane-wave PAW DFT in our DFT code, with a cutoff of 540 eV (around which the plane waves fade out), a 2×2 mesh of k-points shifted from Γ by 0.5 and 0.5 of a step, Gaussian smearing of 0.02 eV and a dipole correction. Structures were converged on r²SCAN+rVV10's own forces, to 0.03 eV/Å unless a doubt says otherwise, by our optimiser, in which a learned potential only chooses the next point. Each energy is then a single point with a search for lower electronic states, magnetic ones included. The values in HSE06-D3(BJ), rev-vdW-DF2 and RPBE are such single points on r²SCAN+rVV10's structures, and not those methods' own minima or saddles. RPBE has no dispersion term, so can put a state that dispersion binds, as it does a large adsorbed molecule, far too high.", "search": "Each slab was relaxed by DFT from the built lattice, with no search for rebuilt forms, so a lower form may exist.", "warnings": "The optimiser's points go through the program's interface for dynamics, which can warn of a trajectory's energy whenever the search jumps to an unrelated structure. A real change of electronic state at a given structure shows against its single point, and is then listed as a doubt."}, "known_errors": ["This sort of step missed our check against measurements. Against 6 measured segregation enthalpies on Si(001) and Ge(001), r²SCAN+rVV10 was off by 0.29 eV on average (53% of their mean size), and too low in 4. On the same structures the error was 0.30 eV (53%) in HSE06-D3(BJ), 0.26 eV (47%) in rev-vdW-DF2, 0.28 eV (51%) in RPBE. Of 9 differences over 0.3 eV between those cases, r²SCAN+rVV10 had the right sign in 8, and was off by 0.39 eV (72%) on average. The references are all one laboratory's, from growth that may not have reached equilibrium, and no compound was checked.", "On our structures, mostly of non-metals, VASP's single points repeated 133 of r²SCAN+rVV10's barriers to 0.008 eV on average (1% of their mean size), and 159 reaction energies to 0.012 eV (1%). A finer k-mesh moved such values by under 0.01 eV on average (under 1%), and by 0.17 eV at most.", "Segregation energies can depend more on the k-mesh than that average, where the dopant gives a carrier. A dopant can also give its carrier to the surface's own states, and its energy then needn't have levelled off by the deep reference's layer.", "Energies are electronic ones, extrapolated to no smearing, with no zero-point, thermal or entropy terms and no spin–orbit coupling. They hold for this slab and coverage, and the slab's size wasn't varied for this case."], "doubts": ["Some of these results are doubtful; see the notes after them."], "values": [{"quantity": "segregation energy to the top atomic layer", "definition": "The neutral slab's energy with the O atom there, less that with it in the sixth atomic layer, so it's negative where the shallower site is favoured. There is one O atom to 135 Å² of the face, so neither state is the dilute bulk's.", "eV": {"r²SCAN+rVV10": -1.15, "HSE06-D3(BJ)": -1.37, "rev-vdW-DF2": -0.94, "RPBE": -0.85}, "agreement": "The slab's 3 methods with dispersion agree on the sign, and span 0.43 eV, or 37% of r²SCAN+rVV10's value. RPBE, without dispersion, has the same sign as r²SCAN+rVV10."}, {"quantity": "segregation energy to the second atomic layer", "definition": "As for the value before, at this site.", "eV": {"r²SCAN+rVV10": -0.54, "HSE06-D3(BJ)": -0.65, "rev-vdW-DF2": -0.36, "RPBE": -0.29}, "agreement": "The slab's 3 methods with dispersion agree on the sign, and span 0.29 eV, or 54% of r²SCAN+rVV10's value. RPBE, without dispersion, has the same sign as r²SCAN+rVV10."}, {"quantity": "segregation energy to the third atomic layer", "definition": "As for the value before, at this site.", "eV": {"r²SCAN+rVV10": -0.01, "HSE06-D3(BJ)": -0.02, "rev-vdW-DF2": 0.0, "RPBE": -0.05}, "agreement": "The slab's 3 methods with dispersion span 0.02 eV."}, {"quantity": "segregation energy to the fourth atomic layer", "definition": "As for the value before, at this site.", "eV": {"r²SCAN+rVV10": -0.11, "HSE06-D3(BJ)": -0.12, "rev-vdW-DF2": -0.09, "RPBE": -0.09}, "agreement": "The slab's 3 methods with dispersion agree on the sign, and span 0.03 eV, or 27% of r²SCAN+rVV10's value. RPBE, without dispersion, has the same sign as r²SCAN+rVV10."}], "states": {"about": "All of these are r²SCAN+rVV10's, unless a key names another method. An atom's number is its place in the cell, and a bonded neighbour is any atom within about 1.3 times the sum of the covalent radii, which at a saddle can be a mere contact. Atoms' moments are Hirshfeld's. A slab's gap and edges are those of the whole thin slab at its k-points, surface states and underside included, so they aren't the material's own. Those points omit Γ, so they can overstate even the slab's gap, and serve only to compare states. The dipole is the whole cell's, and is positive where its positive end is on top.", "each": [{"state": "O in the top atomic layer", "formula": "Ga₅₄As₅₃H₁₂O", "forms_relaxed_by_dft": 1, "bonded_neighbours_Å": {"O2": "Ga4 1.89, Ga14 1.92, Ga5 2.13"}, "bader_charges_e": {"O2": -1.28}, "moments_muB": {"cell": 1.0, "Ga5": 0.42, "As3": 0.18}, "gap_eV": {"r²SCAN+rVV10": 0.82, "HSE06-D3(BJ)": 1.1}, "band_edges_from_the_vacuum_eV": {"r²SCAN+rVV10": {"highest_filled": -4.83, "lowest_empty": -4.01}, "HSE06-D3(BJ)": {"highest_filled": -4.9, "lowest_empty": -3.8}}, "dipole_e_Å": -0.1, "positions_Å": "O2 3.84 1.39 22.54; Ga4 2.12 2.19 22.62; Ga5 5.65 2.36 23.12; Ga14 3.97 0.00 21.23"}, {"state": "O in the second atomic layer", "formula": "Ga₅₄As₅₃H₁₂O", "forms_relaxed_by_dft": 2, "bonded_neighbours_Å": {"O17": "Ga5 1.91, Ga29 1.97, Ga21 1.99"}, "bader_charges_e": {"O17": -1.3}, "moments_muB": {"cell": 1.0, "Ga20": 0.33, "Ga10": 0.13}, "gap_eV": {"r²SCAN+rVV10": 0.59, "HSE06-D3(BJ)": 0.82}, "band_edges_from_the_vacuum_eV": {"r²SCAN+rVV10": {"highest_filled": -4.7, "lowest_empty": -4.1}, "HSE06-D3(BJ)": {"highest_filled": -4.7, "lowest_empty": -3.88}}, "dipole_e_Å": -0.18, "positions_Å": "Ga5 6.15 2.59 22.40; O17 6.45 3.80 20.95; Ga21 7.77 5.28 21.16; Ga29 6.12 2.80 19.29"}, {"state": "O in the third atomic layer", "formula": "Ga₅₄As₅₃H₁₂O", "forms_relaxed_by_dft": 2, "bonded_neighbours_Å": {"O26": "Ga38 1.97, Ga29 2.00, Ga28 2.00"}, "bader_charges_e": {"O26": -1.29}, "moments_muB": {"cell": 1.0, "Ga14": 0.32, "As2": 0.14}, "gap_eV": {"r²SCAN+rVV10": 0.5, "HSE06-D3(BJ)": 0.76}, "band_edges_from_the_vacuum_eV": {"r²SCAN+rVV10": {"highest_filled": -4.59, "lowest_empty": -4.09}, "HSE06-D3(BJ)": {"highest_filled": -4.62, "lowest_empty": -3.86}}, "dipole_e_Å": -0.16, "positions_Å": "O26 3.99 1.61 18.73; Ga28 2.26 2.54 19.09; Ga29 5.72 2.54 19.09; Ga38 3.99 0.16 17.39"}, {"state": "O in the fourth atomic layer", "formula": "Ga₅₄As₅₃H₁₂O", "forms_relaxed_by_dft": 2, "bonded_neighbours_Å": {"O41": "Ga53 1.99, Ga45 2.00, Ga44 2.01"}, "bader_charges_e": {"O41": -1.29}, "moments_muB": {"cell": 1.0, "Ga29": 0.31}, "gap_eV": {"r²SCAN+rVV10": 0.5, "HSE06-D3(BJ)": 0.74}, "band_edges_from_the_vacuum_eV": {"r²SCAN+rVV10": {"highest_filled": -4.74, "lowest_empty": -4.24}, "HSE06-D3(BJ)": {"highest_filled": -4.75, "lowest_empty": -4.01}}, "dipole_e_Å": -0.19, "positions_Å": "O41 5.99 4.44 16.78; Ga44 4.26 5.39 17.13; Ga45 7.72 5.40 17.13; Ga53 5.99 2.98 15.43"}, {"state": "O in the sixth atomic layer", "formula": "Ga₅₄As₅₃H₁₂O", "forms_relaxed_by_dft": 2, "bonded_neighbours_Å": {"O65": "Ga77 1.99, Ga69 2.00, Ga68 2.00"}, "bader_charges_e": {"O65": -1.29}, "moments_muB": {"cell": 1.0, "Ga53": 0.32}, "gap_eV": {"r²SCAN+rVV10": 0.51, "HSE06-D3(BJ)": 0.77}, "band_edges_from_the_vacuum_eV": {"r²SCAN+rVV10": {"highest_filled": -4.66, "lowest_empty": -4.15}, "HSE06-D3(BJ)": {"highest_filled": -4.67, "lowest_empty": -3.91}}, "dipole_e_Å": -0.17, "positions_Å": "O65 5.99 4.43 12.78; Ga68 4.26 5.39 13.13; Ga69 7.72 5.39 13.13; Ga77 5.99 2.97 11.44"}]}, "notes_on_the_results": {"doubts": ["The slab is bonded otherwise in the state “O in the top atomic layer” than in “O in the sixth atomic layer” (Ga53–As65 formed), so the energy between them includes that rebuilding.", "The slab is bonded otherwise in the state “O in the second atomic layer” than in “O in the sixth atomic layer” (Ga53–As65 formed, and O17–Ga20 parted), so the energy between them includes that rebuilding.", "The slab is bonded otherwise in the state “O in the third atomic layer” than in “O in the sixth atomic layer” (Ga53–As65 formed, and Ga14–O26 parted), so the energy between them includes that rebuilding.", "The slab is bonded otherwise in the state “O in the fourth atomic layer” than in “O in the sixth atomic layer” (Ga53–As65 formed, and Ga29–O41 parted), so the energy between them includes that rebuilding.", "In the state “O in the second atomic layer”, O17–Ga20 has opened to 3.13 Å, so the dopant doesn't have all of that site's bonds."]}, "run_times": ["r²SCAN+rVV10 relaxation in our DFT code, with the learned potential PET-MAD choosing the steps, 9 runs (120 atoms): 328 to 1,339 s each on 32 vCPUs (AMD EPYC, Intel Xeon).", "r²SCAN+rVV10 single point in our DFT code, with a search for lower electronic states, 9 runs (120 atoms): 220 to 462 s each on 32 vCPUs (AMD EPYC, Intel Xeon).", "rev-vdW-DF2 single point in our DFT code, with a search for lower electronic states, 5 runs (120 atoms): 150 to 390 s each on 32 vCPUs (AMD EPYC, Intel Xeon).", "RPBE single point in our DFT code, with a search for lower electronic states, 5 runs (120 atoms): 155 to 355 s each on 32 vCPUs (AMD EPYC, Intel Xeon).", "HSE06-D3(BJ) single point in our DFT code, with a search for lower electronic states, 5 runs (120 atoms): 38 to 56 s each on one H100."]}